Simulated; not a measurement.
{"formula": "KCo(HCO2)3", "space_group": "P6_322", "property": "band gap and magnetic moments under pressure", "method": {"name": "r²SCAN+U (U = 2.3 eV on Co), from cells of slightly less and more volume with the shape and atoms relaxed, at 0 K", "program": "dft", "known_error": "In our tests of r²SCAN on nine mostly stiff crystals without moments, the gap's dE/d ln V was on average 1.0 eV from the measured one and its dE/dP 7 meV per GPa, though a soft crystal's error per GPa can be many times that, and those tests say nothing of a magnet's slopes."}, "notes": ["The remaining notes are on the crystal's structure and ground state.", "In our tests on oxides, the gap in r²SCAN with a U missed measured ones by 0.5 eV on average, and was about as often too wide as too narrow.", "r²SCAN+U can choose the wrong magnetic order, or give one to a crystal that really has none."], "caution": "Some of these results are doubtful; see the notes after them.", "values": {"gap_slope_with_pressure_meV_per_GPa": -19.7, "gap_slope_with_log_volume_eV": 0.66, "least_direct_gap_slope_with_log_volume_eV": 0.55, "log_moment_slope_with_log_volume": 0.0, "hydrostatic_bulk_modulus_GPa": 33.2}, "structure": {"cell": {"a": 7.049, "c": 8.442}, "sites": [["K", "2b", 0, 0, 0.25], ["Co", "2c", "1/3", "2/3", 0.25], ["H", "6g", 0.5946, 0, 0], ["C", "6g", 0.4389, 0, 0], ["O", "12i", 0.0993, 0.4049, 0.1105]], "relaxed_in": "r²SCAN+U (U = 2.3 eV on Co)", "starting_structure": "a measured one from the Crystallography Open Database"}, "ground_state": {"method": "r²SCAN+U", "program": "dft", "energy_above_hull_meV_per_atom": 120, "band_gap_eV": 3.85, "magnetic_order": "antiferromagnetic"}, "notes_on_the_results": {"notes": ["With 2% less and more volume (steps of 0.02 in ln V), and the shape and atoms relaxed, in the same magnetic order, the pressure changes by +0.69 and −0.64 GPa, which is a bulk modulus of 33.2 GPa. Each 1% of volume changes a by 0.56% and c by −0.13%.", "The r²SCAN+U gap changes by −15 meV when squeezed and by +11 meV when stretched, so dE/d ln V is 0.66 eV and dE/dP is −19.7 meV per GPa.", "The least direct gap changes by −12 meV when squeezed and by +10 meV when stretched, so its dE/d ln V is 0.55 eV and its dE/dP is −16.6 meV per GPa.", "The integral of the spin density's size, which is 0.22 μB per atom, changes by 0.00% when squeezed and by −0.01% when stretched, so d ln m/d ln V is 0.00.", "Its elastic constants didn't settle whether the structure is mechanically stable, and these results are for it with its symmetry kept.", "A slope of under 1 eV in the volume is within the method's error, so even its sign is unsure.", "The remaining notes are on the crystal's structure and ground state.", "The lowest calculated mixture of competing phases rests on the fitted energy of Co, with which that metal's compounds are usually off by 0.1 eV for each of its atoms, and seldom by over 0.3. Alloys and other metal-rich compounds of Co are left out in r²SCAN+U, and one of them might lower the mixture."]}, "run_times": {"this_property": ["r²SCAN+U relaxation in a fixed cell, 5 runs (28 atoms, 135 k-points, spin-polarised): from 23 s (3 steps) to 1.9 min (5 steps) on 16 vCPUs, summing to 5.5 min.", "r²SCAN+U single point with band energies, 3 runs (28 atoms, 135 k-points, spin-polarised): from 14 s to 17 s (both of those: bands at 16 k-points) on 16 vCPUs (AMD EPYC), summing to 47 s.", "Together these used 1.7 vCPU-hours."]}}